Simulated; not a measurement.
{"formula": "La4CrOS6", "space_group": "Cm", "property": "effective masses", "method": {"name": "r²SCAN without spin–orbit coupling or phonons, as the bare bands' conductivity masses, averaged over each edge's carriers at 300 K", "program": "The DFT code and BoltzTraP2 26.3.1"}, "notes": ["A carrier's mass is the harmonic mean over directions.", "The distance to the next band is the least at one k-point, among the states within 0.1 eV of the edge.", "A density-of-states mass is that of one band with both spins which would hold as many carriers.", "The moments are held in their order, which a real crystal may have lost at 300 K. Another order, even of nearly the same energy, can halve or double a heavy mass.", "Coordinates of k are in the reciprocal axes of the conventional cell.", "The remaining notes are on the crystal's structure and ground state.", "r²SCAN can choose the wrong magnetic order, or give one to a crystal that really has none.", "r²SCAN puts the magnetic metals Cr, Fe and Co too low in energy beside many of their compounds, so this crystal's energy above the hull may be too high."], "caution": "Some of these results are doubtful; see the notes after them.", "structure": {"cell": {"a": 16.505, "b": 9.488, "c": 6.832, "beta": 92.08}, "sites": [["La", "2a", 0, 0, 0], ["La", "2a", 0.1329, 0, 0.4745], ["La", "2a", 0.472, 0, 0.9757], ["La", "2a", 0.6052, 0, 0.5129], ["La", "4b", 0.2062, 0.2025, 0.0105], ["La", "4b", 0.4031, 0.2068, 0.5052], ["Cr", "2a", 0.7992, 0, 0.6716], ["Cr", "2a", 0.8016, 0, 0.1741], ["O", "2a", 0.1379, 0, 0.1301], ["O", "2a", 0.4704, 0, 0.6307], ["S", "2a", 0.2708, 0, 0.7295], ["S", "2a", 0.3356, 0, 0.2245], ["S", "2a", 0.6804, 0, 0.9321], ["S", "2a", 0.9247, 0, 0.3815], ["S", "4b", 0.0382, 0.2934, 0.2317], ["S", "4b", 0.0675, 0.2056, 0.729], ["S", "4b", 0.2436, 0.3217, 0.4196], ["S", "4b", 0.3615, 0.3225, 0.8951]], "relaxed_in": "r²SCAN", "starting_structure": "a guess, made by putting other elements into a known structure and scaling its cell"}, "values": {"electron_mass_mₑ": 3.5, "electron_masses_by_direction_mₑ": {"at 7° from the normal to the ab plane": 2.2, "at 7° from a": 3.4, "along b": 9.4}, "electron_density_of_states_mass_mₑ": 1.8, "effective_density_of_conduction_states_at_300_K_per_cm3": 6.2e+19, "conduction_bottom_at": "Γ", "distance_to_the_next_conduction_band_of_its_spin_eV": 0.92, "distance_to_the_conduction_bottom_of_the_other_spin_eV": 0.1, "hole_mass_mₑ": 2.4, "hole_masses_by_direction_mₑ": {"at 18° from c": 1.6, "along b": 2.0, "at 18° from the normal to the bc plane": 9.1}, "hole_density_of_states_mass_mₑ": 1.5, "effective_density_of_valence_states_at_300_K_per_cm3": 4.5e+19, "valence_top_at": "zone-boundary point k = (0, 0, 0.5)", "distance_to_the_next_valence_band_of_its_spin_eV": 1.17, "distance_to_the_valence_top_of_the_other_spin_eV": 0.12}, "ground_state": {"method": "r²SCAN", "program": "dft", "energy_above_hull_meV_per_atom": 31, "magnetic_order": "ferrimagnetic"}, "notes_on_the_results": {"notes": ["The gap of these bands, 0.43 eV, is well under HSE06's, 1.89, but HSE06 can overstate the gaps of such compounds, so either may be the nearer.", "The real crystal may be a metal, without these band edges.", "The remaining notes are on the crystal's structure and ground state.", "The crystal's relaxation began in space group P6_3mc with 24 atoms in the primitive cell, and didn't keep that symmetry.", "Its opposed Cr moments are equal, as in an antiferromagnet, and it counts as ferrimagnetic only because no symmetry relates their sites.", "Against the structure on which the magnetic orders were first compared, the lowest one's relaxation strains the crystal by up to 2.1% and shifts atoms by up to 0.18 Å.", "Without a U, the gap in r²SCAN of a compound with moments on an open d shell can be several times too narrow."], "on_the_method": {"known_error": "We have no test on magnets or on bands as narrow as its electrons', whose masses depend strongly on the functional, and whose real carriers often hop as small polarons."}}, "run_times": {"this_property": ["r²SCAN single point with band energies, 5 runs (24 atoms, 80 k-points, spin-polarised): from 91 s (bands at 37 k-points) to 5.0 min (bands at 320 k-points) on 16 vCPUs (AMD EPYC), summing to 16 min.", "BoltzTraP2, band interpolation and Boltzmann transport (24 atoms, 4 bands, 327 irreducible k-points): 3 s on 4 vCPUs (AMD EPYC).", "Together these used 4.3 vCPU-hours."]}}